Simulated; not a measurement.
{"formula": "Er4Ni13C4", "space_group": "Cmmm", "property": "plasma frequency and Fermi velocity", "method": {"name": "r²SCAN", "program": "Our DFT code and BoltzTraP2 26.3.1", "known_error": "In our tests on 28 metals, its plasma frequencies missed the measured ones by 13% in the median and were mostly too high, most of all in the magnets Fe and FeSn, at 1.7 and 2.6 times the measured."}, "notes": ["BoltzTraP2 interpolated the bands from 2333 irreducible k-points. The sums over the Fermi surface are at 300 K, without spin–orbit coupling. The plasma frequency is Drude's, unscreened. All electrons are taken to have one mean free path λ, which isn't calculated. Correlations that make electrons heavier are left out.", "The remaining notes are on the crystal's structure and ground state.", "Er is calculated as trivalent, with its 4f electrons held in the core, so their moment and levels are left out. Its PAW file is pslibrary's, regenerated with an added f projector that was set by agreement with VASP."], "values": {"plasma_frequency_eV": 2.05, "rms_fermi_velocity_1e5_m_per_s": 2.03, "resistivity_times_mean_free_path_1e-16_ohm_m2": 26.4, "lowest_plasma_frequency_eV": 1.83, "highest_plasma_frequency_eV": 2.17, "resistivity_times_mean_free_path_along_best_axis_1e-16_ohm_m2": 24.4, "resistivity_times_mean_free_path_along_worst_axis_1e-16_ohm_m2": 29.8}, "structure": {"cell": {"a": 11.588, "b": 11.842, "c": 3.81}, "sites": [["Er", "4g", 0.1523, 0, 0], ["Er", "4i", 0, 0.3128, 0], ["Ni", "2c", 0.5, 0, 0.5], ["Ni", "4e", 0.25, 0.25, 0], ["Ni", "4g", 0.3769, 0, 0], ["Ni", "8q", 0.1073, 0.1774, 0.5], ["Ni", "8q", 0.1825, 0.392, 0.5], ["C", "4f", 0.25, 0.25, 0.5], ["C", "4j", 0, 0.0573, 0.5]], "relaxed_in": "r²SCAN", "starting_structure": "a calculated one from the Materials Project"}, "ground_state": {"method": "r²SCAN", "program": "our DFT code", "energy_above_hull_meV_per_atom": 0, "magnetic_order_without_4f_moments": "none"}, "notes_on_the_results": {"notes": ["The plasma frequency is 2.17 eV along b, 2.14 along a and 1.83 along c, with a root mean square of 2.05. On their own k-mesh, these sums have 0.49 states per eV and atom at the Fermi level.", "The resistivity times λ is 24.4 × 10⁻¹⁶ Ω m² along a, 25.5 along b and 29.8 along c, with a harmonic mean of 26.4."]}, "run_times": {"this_property": ["Our DFT code, r²SCAN single point with band energies, 13 runs (21 atoms, 160 k-points): from 20 s (bands at 59 k-points) to 57 s (bands at 320 k-points) on 16 vCPUs (AMD EPYC), summing to 9.8 min.", "BoltzTraP2, band interpolation and Boltzmann transport, 5 runs (21 atoms): from 3 s (10 bands, 59 irreducible k-points) to 33 s (11 bands, 2,333 irreducible k-points) on 4 vCPUs (AMD EPYC), summing to 51 s.", "Together these used 2.7 vCPU-hours."]}}